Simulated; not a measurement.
{"formula": "Y8GaGe3Se4", "space_group": "R-3m", "property": "orbital make-up of the electronic states", "method": {"name": "r²SCAN+rVV10, with Löwdin's projections of the states", "program": "our DFT code", "known_error": "In our tests on 61 crystals, our DFT code and VASP agreed within 0.05 eV on a centre and 1 point on a share nine times in ten, but another choice of orbitals often changes a share by 10 to 60% of itself, and typically moves a centre by 0.1 eV, or by 0.3 for an early metal's d and 0.7 for a metal's p."}, "notes": ["Our DFT code projects the states on free atoms' orbitals, made orthogonal by Löwdin's method, and our own script averages over energy, so counts and shares are approximate.", "A shell's centre is the mean energy of the middle 80% of its filled states, over all its element's atoms, and its marks are the means around their 10% and 90% points. Its count includes its share of the bonds, so a formally empty shell has one too.", "Energies are from the Fermi level, and states are counted down to −17 eV. A shell may have gaps between its marks, so its centre is a mean and needn't be a level. Weight in a distant band can pull a mark far out, and the centre too.", "Densities of states are of both spins, and are converged to about 5%, except beside narrow peaks and in dips. Those at the Fermi level are averaged over about 0.1 eV, so beside a steep edge they take in its tail.", "The rest of the states lies in shells that aren't named, such as most elements' outer s, or in no orbital, as between the atoms. Most metals' empty p shells aren't projected on, so their neighbours' counts and shares take in part of that weight.", "The d shell of Y is wide enough to take in part of the neighbours' states, so its weight in the filled states and at the Fermi level can be too high.", "These states are calculated without spin–orbit coupling, which would split Se 4p."], "structure": {"cell": {"a": 8.169, "c": 20.545}, "sites": [["Y", "6c", 0, 0, 0.2551], ["Y", "18h", 0.1656, 0.8344, 0.5861], ["Ga", "3a", 0, 0, 0], ["Ge", "9e", 0.5, 0, 0], ["Se", "3b", 0, 0, 0.5], ["Se", "9d", 0.5, 0, 0.5]], "relaxed_in": "r²SCAN+rVV10", "starting_structure": "a calculated one from the Alexandria database"}, "values": {"filled_shells": {"Y 4d": {"electrons_per_atom": 2.0, "centre_eV": -2.58, "lower_mark_eV": null, "upper_mark_eV": -0.4}, "Ga 4s": {"electrons_per_atom": 1.2, "centre_eV": -5.93, "lower_mark_eV": -6.2, "upper_mark_eV": -4.3}, "Ga 4p": {"electrons_per_atom": 2.4, "centre_eV": -0.99, "lower_mark_eV": -3.1, "upper_mark_eV": -0.2}, "Ge 4s": {"electrons_per_atom": 1.4, "centre_eV": -7.96, "lower_mark_eV": -8.4, "upper_mark_eV": -6.8}, "Ge 4p": {"electrons_per_atom": 3.2, "centre_eV": -1.51, "lower_mark_eV": -2.8, "upper_mark_eV": -0.6}, "Se 4p": {"electrons_per_atom": 4.6, "centre_eV": -4.18, "lower_mark_eV": -5.1, "upper_mark_eV": -3.1}}, "states_at_the_fermi_level_per_eV_per_atom": 0.45, "mean_states_per_eV_per_atom_in_ranges_from_the_fermi_level": {"−1.5 to 0 eV": 0.59, "−0.3 to 0 eV": 0.36, "0 to 0.3 eV": 0.26, "0 to 1.5 eV": 0.28}, "shares_at_the_fermi_level_percent": {"Y 4d": 59, "Ga 4p": 19, "Ge 4p": 17, "Se 4p": 3, "the rest": 2}, "states_at_the_fermi_level_per_eV_per_atom_of_its_element": {"Y 4d": 0.54, "Ga 4s": 0.001, "Ga 4p": 1.35, "Ge 4s": 0.002, "Ge 4p": 0.4, "Se 4p": 0.059}}, "ground_state": {"method": "r²SCAN+rVV10", "program": "our DFT code", "energy_above_hull_meV_per_atom": 62, "magnetic_order": "none"}, "notes_on_the_results": {"notes": ["Part of Y 4d lies far down, among the s bands, which pull its lower mark down to −8.0 eV, so that isn't given as a value.", "Within 1.5 eV of the Fermi level the density of states, per eV and atom and averaged over about 0.1 eV, is highest (0.92) at the lower end of that range. Within 1.5 eV of the Fermi level it is lowest (0.14) at +0.25 eV."]}, "run_times": {"this_property": ["Our DFT code, r²SCAN+rVV10 single point with density of states (16 atoms, 6×6×6 k-mesh, 10×10×10 k-mesh for the density of states): 40 s on 16 vCPUs (AMD EPYC)."]}}